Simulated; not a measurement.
{"formula": "Ca4YO(BO3)3", "space_group": "Cm", "property": "elastic stiffness", "method": {"name": "r²SCAN, from the stresses under strains of about 1% with the atoms relaxed, at 0 K", "program": "dft", "known_error": "In our tests of r²SCAN on semiconductors and insulators without moments, the bulk modulus was typically 6% from the measured one (167 crystals), and the shear modulus 4%, mostly too high (57)."}, "notes": ["The constants are the independent ones, in Voigt's notation, with x along a and y in the plane of a and b.", "The first three moduli are a polycrystal's, as Hill's means of Reuss's and Voigt's bounds, and they give the sound speeds and the Debye temperature. The hydrostatic bulk modulus is a single crystal's, in the limit of zero pressure. The minimum conductivity is Cahill's estimate of what vibrations alone would carry in the same solid fully disordered, at high temperature, and isn't the crystal's.", "An elastically stable crystal can still have unstable vibrations.", "The remaining notes are on the crystal's structure and ground state.", "The gap in r²SCAN is typically 20 to 30% too narrow, by our tests."], "structure": {"cell": {"a": 8.056, "b": 15.989, "c": 3.524, "beta": 101.22}, "sites": [["Ca", "4b", 0, 0.1121, 0], ["Ca", "4b", 0.1206, 0.317, 0.326], ["Y", "2a", 0.3615, 0, 0.6756], ["B", "2a", 0.7316, 0, 0.3722], ["B", "4b", 0.3081, 0.194, 0.7538], ["O", "2a", 0.1898, 0, 0.0958], ["O", "2a", 0.557, 0, 0.2762], ["O", "4b", 0.1494, 0.1729, 0.5569], ["O", "4b", 0.3179, 0.4254, 0.4201], ["O", "4b", 0.3297, 0.2684, 0.9514], ["O", "4b", 0.4442, 0.1411, 0.7492]], "relaxed_in": "r²SCAN", "starting_structure": "a calculated one from the Materials Project"}, "values": {"bulk_modulus_GPa": 109, "shear_modulus_GPa": 45.1, "young_modulus_GPa": 119, "poisson_ratio": 0.32, "elastically_stable": true, "elastic_constants_GPa": {"C11": 181, "C12": 70.7, "C13": 84.3, "C22": 184, "C23": 71.1, "C33": 169, "C44": 28.5, "C55": 46.9, "C66": 55.8, "C15": 5.0, "C25": 0.6, "C35": 4.3, "C46": 5.5}, "density_g_per_cm3": 3.29, "hydrostatic_bulk_modulus_GPa": 109, "bulk_modulus_bounds_GPa": [109, 110], "shear_modulus_bounds_GPa": [43.4, 46.7], "universal_anisotropy_index": 0.38, "bulk_over_shear_modulus": 2.43, "young_moduli_along_x_y_z_GPa": [131, 145, 120], "linear_compressibilities_along_x_y_z_per_TPa": [2.83, 3.1, 3.22], "longitudinal_sound_speed_km_per_s": 7.17, "transverse_sound_speed_km_per_s": 3.7, "mean_sound_speed_km_per_s": 4.14, "debye_temperature_K": 533, "minimum_lattice_thermal_conductivity_W_per_m_K": 1.5}, "measured": ["Measured: density 3.269 g/cm³."], "ground_state": {"method": "r²SCAN", "program": "dft", "energy_above_hull_meV_per_atom": 2, "magnetic_order": "none"}, "run_times": {"this_property": ["r²SCAN relaxation in a fixed cell for the elastic constants, 9 runs (18 atoms, 84 k-points): from 16 s (3 steps) to 31 s (6 steps) on 16 vCPUs (AMD EPYC), summing to 3.6 min."]}}